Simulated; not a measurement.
{"formula": "AuSbO3", "space_group": "C2/m", "property": "electric field gradients and quadrupole couplings", "method": {"name": "r²SCAN", "program": "dft", "known_error": "These runs use's own PAW data, which differ from the ground state's."}, "notes": ["The gradients are for atoms at rest. Vzz is the tensor's principal value of largest size. A coupling is the size of eQVzz/h, for the isotope's tabulated quadrupole moment Q (Stone, IAEA, INDC(NDS)-0833, 2021). A site's number counts its element's sites in the structure's order.", "Spin–orbit coupling is left out, which can move the gradients at and beside Au and Sb. In our tests it moved some heavy elements' by next to nothing, and Bi's in Bi₂Se₃ by over half."], "caution": "Some of these results are doubtful; see the notes after them.", "values": {"sites": {"Au": {"Vzz_1e21_V_per_m2": -22.8, "asymmetry": 0.14, "Vzz_axis": "towards a neighbouring O", "isotope": "197Au", "quadrupole_coupling_size_MHz": 302, "highest_NQR_line_MHz": 151}, "Sb": {"Vzz_1e21_V_per_m2": 8.1, "asymmetry": 0.79, "isotope": "121Sb", "quadrupole_coupling_size_MHz": 106, "highest_NQR_line_MHz": 29.1}, "O1": {"Vzz_1e21_V_per_m2": 9.97, "asymmetry": 0.97, "isotope": "17O", "quadrupole_coupling_size_MHz": 6.17, "highest_NQR_line_MHz": 1.64}, "O2": {"Vzz_1e21_V_per_m2": -11.6, "asymmetry": 0.03, "isotope": "17O", "quadrupole_coupling_size_MHz": 7.19, "highest_NQR_line_MHz": 2.16}}}, "structure": {"cell": {"a": 5.394, "b": 9.218, "c": 6.471, "beta": 105.76}, "sites": [["Au", "4g", 0, 0.1813, 0], ["Sb", "4h", 0, 0.34, 0.5], ["O", "4i", 0.4458, 0, 0.6832], ["O", "8j", 0.1294, 0.1893, 0.329]], "relaxed_in": "r²SCAN", "starting_structure": "a calculated one from the Open Quantum Materials Database"}, "ground_state": {"method": "r²SCAN", "program": "dft", "energy_above_hull_meV_per_atom": 40, "magnetic_order": "none"}, "notes_on_the_results": {"notes": ["By Löwdin's projections in the DFT code, Au's d orbitals hold 9.60 electrons, and dxy + dx²−y² − (dxz + dyz)/2 − dz² is +0.35, with z along the axis of Vzz. These counts move charge from anions to cations, so they compare only between sites with like neighbours, and to about 0.03 electron. A positive imbalance makes Vzz more positive, but uneven p orbitals, which aren't counted, often outweigh it.", "The gradient at Au is less sure than the known error says. Those of linear gold(I) were 11 to 38% too small, and those of square-planar gold(III) up to 1.9 mm/s off, most of all where the measured one is near zero.", "At Sb, O1 and O2, a coarser mesh of k-points may change the gradient by up to a quarter, or by 0.04 × 10²¹ V/m² where it is small.", "Where the asymmetry is near 1, Vzz's sign and axis say little.", "The remaining notes are on the crystal's structure and ground state.", "The ground state's bands, in r²SCAN, touch or overlap only slightly, and that functional can close a real gap."]}, "run_times": {"this_property": ["r²SCAN single point with electric field gradients (10 atoms, 2,700 k-points): 68 s on 16 vCPUs (Intel Xeon).", "r²SCAN single point with electric field gradients on a coarser k-mesh as a check (10 atoms, 1,296 k-points): 98 s on 4 vCPUs (Intel Xeon).", "r²SCAN single point (10 atoms, 567 k-points): 12 s on 16 vCPUs (AMD EPYC).", "Together these used 28 vCPU-minutes."]}}